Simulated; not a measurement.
{"formula": "Na8CeSi6O18", "space_group": "R-3m", "property": "Bader charges", "method": {"name": "r²SCAN, with Bader's analysis of the density", "program": "our DFT code", "known_error": "In our tests on over 100 crystals, our DFT code's and VASP's mean charges of an element differed by 0.01 e in the median, and by about 0.3 e at most, in perchlorates, where our DFT code's match a calculation with all the electrons."}, "notes": ["Sites are numbered by element in the order of the structure's list, and are given only where an element's atoms differ by 0.05 e or more.", "A Bader charge is not an oxidation state: in a salt it's usually smaller, and in an alloy it also counts how the atoms share the space.", "Our own script averages the atoms' charges, and gives any maximum of the density on a bond between two like atoms of a non-metal or metalloid to those atoms.", "The remaining notes are on the crystal's structure and ground state.", "The gap in r²SCAN is typically 20 to 30% too narrow, by our tests."], "values": {"mean_charges_e": {"Na": 0.89, "Ce": 2.49, "Si": 3.32, "O": -1.64}, "charges_of_unlike_sites_e": {"O1": -1.72, "O2": -1.54, "O3": -1.66}, "mean_basin_volumes_Å3": {"Na": 8.6, "Ce": 15.5, "Si": 2.8, "O": 17.7}}, "structure": {"cell": {"a": 10.471, "c": 13.319}, "sites": [["Na", "6c", 0, 0, 0.2512], ["Na", "9d", 0.5, 0, 0.5], ["Na", "9e", 0.5, 0, 0], ["Ce", "3a", 0, 0, 0], ["Si", "18h", 0.1497, 0.8503, 0.5666], ["O", "18g", 0.2511, 0, 0.5], ["O", "18h", 0.0943, 0.9057, 0.1075], ["O", "18h", 0.1141, 0.8859, 0.675]], "relaxed_in": "r²SCAN", "starting_structure": "a measured one from the Crystallography Open Database"}, "ground_state": {"method": "r²SCAN", "program": "our DFT code", "energy_above_hull_meV_per_atom": 12, "magnetic_order": "none"}, "run_times": {"this_property": ["Our DFT code, r²SCAN single point with Bader charges (33 atoms, 108 k-points): 20 s on 16 vCPUs (AMD EPYC)."]}}